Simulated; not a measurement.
{"formula": "RhAsP", "space_group": "P2_1/c", "property": "orbital make-up of the electronic states", "method": {"name": "r²SCAN, with Löwdin's projections of the states", "program": "our DFT code", "known_error": "In our tests on 61 crystals, our DFT code and VASP agreed within 0.05 eV on a centre and 1 point on a share nine times in ten, but another choice of orbitals often changes a share by 10 to 60% of itself, and typically moves a centre by 0.1 eV, or by 0.3 for an early metal's d and 0.7 for a metal's p."}, "notes": ["Our DFT code projects the states on free atoms' orbitals, made orthogonal by Löwdin's method, and our own script averages over energy, so counts and shares are approximate.", "A shell's centre is the mean energy of the middle 80% of its filled states, over all its element's atoms, and its marks are the means around their 10% and 90% points. Its count includes its share of the bonds, so a formally empty shell has one too.", "Energies are from the valence-band top, and states are counted down to −12 eV, or −17 for As 4s, As 4p and P 3p. A shell may have gaps between its marks, so its centre is a mean and needn't be a level. Weight in a distant band can pull a mark far out, and the centre too.", "The shares of the highest filled and the lowest empty state are means over any states that are degenerate with them. Those within 0.3 eV can differ, since a flatter band nearby can outweigh that state.", "The rest of the states lies in shells that aren't named, such as most elements' outer s, or in no orbital, as between the atoms. Most metals' empty p shells aren't projected on, so their neighbours' counts and shares take in part of that weight."], "caution": "The crystal's structure or ground state is in some doubt; see the notes after the results.", "structure": {"cell": {"a": 5.92, "b": 5.962, "c": 6.033, "beta": 113.78}, "sites": [["Rh", "4e", 0.2382, 0.0067, 0.2139], ["As", "4e", 0.1673, 0.6243, 0.3114], ["P", "4e", 0.3435, 0.1254, 0.6265]], "relaxed_in": "r²SCAN", "starting_structure": "a guess, made by putting other elements into another crystal's structure, and relaxing or resizing it with learned potentials"}, "values": {"filled_shells": {"Rh 4d": {"electrons_per_atom": 8.1, "centre_eV": -3.57, "lower_mark_eV": -6.0, "upper_mark_eV": -1.8}, "As 4s": {"electrons_per_atom": 1.6, "centre_eV": -11.56, "lower_mark_eV": -13.6, "upper_mark_eV": -5.9}, "As 4p": {"electrons_per_atom": 3.3, "centre_eV": -4.1, "lower_mark_eV": -8.0, "upper_mark_eV": -1.2}, "P 3p": {"electrons_per_atom": 3.4, "centre_eV": -3.97, "lower_mark_eV": -7.7, "upper_mark_eV": -1.2}}, "shares_within_0.3_eV_of_the_valence_band_top_percent": {"P 3p": 40, "As 4p": 30, "Rh 4d": 20, "As 4s": 2, "the rest": 7}, "shares_within_0.3_eV_of_the_conduction_band_bottom_percent": {"Rh 4d": 42, "As 4p": 37, "P 3p": 13, "As 4s": 1, "the rest": 7}, "shares_of_the_highest_filled_state_percent": {"P 3p": 37, "As 4p": 32, "Rh 4d": 21, "As 4s": 3, "the rest": 7}, "shares_of_the_lowest_empty_state_percent": {"As 4p": 44, "Rh 4d": 39, "P 3p": 9, "the rest": 7}}, "ground_state": {"method": "r²SCAN", "program": "our DFT code", "energy_above_hull_meV_per_atom": 43, "magnetic_order": "none"}, "notes_on_the_results": {"notes": ["The remaining notes are on the crystal's structure and ground state.", "Another structure of this formula, one from Alexandria in space group P2_1, lies 31 meV per atom below the crystal.", "In r²SCAN, a gap as narrow as this crystal's is often half the real one, or less."]}, "run_times": {"this_property": ["Our DFT code, r²SCAN single point with density of states (12 atoms, 180 k-points, 10×10×10 k-mesh for the density of states): 32 s on 16 vCPUs (AMD EPYC)."]}}